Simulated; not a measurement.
{"formula": "PbInS2Cl", "space_group": "P2_1/m", "property": "effective masses", "method": {"name": "r²SCAN+rVV10 without spin–orbit coupling or phonons, as the bare bands' conductivity masses, averaged over each edge's carriers at 300 K", "program": "The DFT code and BoltzTraP2 26.3.1", "known_error": "In our tests against HSE06 with spin–orbit coupling, r²SCAN's mean masses were 8% off for the electrons of 12 semiconductors and 13% off for the holes of nine, which were mostly too light."}, "notes": ["The layers lie in the bc plane.", "A carrier's mass is the harmonic mean over directions.", "The distance to the next band is the least at one k-point, among the states within 0.1 eV of the edge.", "Spin–orbit coupling on its heavy atoms can change the masses markedly.", "Coordinates of k are in the reciprocal axes of the conventional cell."], "caution": "The crystal's structure or ground state is in some doubt; see the notes after the results.", "structure": {"cell": {"a": 6.105, "b": 5.533, "c": 8, "beta": 83.14}, "sites": [["Pb", "2e", 0.2611, 0.25, 0.0897], ["In", "2e", 0.0853, 0.25, 0.6429], ["S", "2e", 0.885, 0.25, 0.9281], ["S", "2e", 0.9447, 0.25, 0.3694], ["Cl", "2e", 0.4703, 0.25, 0.6902]], "relaxed_in": "r²SCAN+rVV10", "starting_structure": "a calculated one from the Alexandria database"}, "values": {"electron_mass_mₑ": 0.45, "electron_masses_by_direction_mₑ": {"along c": 0.25, "normal to the bc plane": 0.68, "along b": 0.84}, "electron_mass_within_layers_mₑ": 0.38, "electron_density_of_states_mass_mₑ": 0.8, "effective_density_of_conduction_states_at_300_K_per_cm3": 1.8e+19, "conduction_bottom_at": "near k = (0.26, 0, −0.05)", "distance_to_the_next_conduction_band_eV": 0.66, "hole_mass_mₑ": 0.6, "hole_masses_by_direction_mₑ": {"along b": 0.22, "along c": 3.4, "normal to the bc plane": 8.2}, "hole_mass_within_layers_mₑ": 0.41, "hole_density_of_states_mass_mₑ": 2.6, "effective_density_of_valence_states_at_300_K_per_cm3": 1e+20, "valence_top_at": "near k = (0.03, 0.37, −0.46)", "distance_to_the_next_valence_band_eV": 0.23}, "ground_state": {"method": "r²SCAN+rVV10", "program": "dft", "energy_above_hull_meV_per_atom": 99, "magnetic_order": "none"}, "notes_on_the_results": {"notes": ["The remaining notes are on the crystal's structure and ground state.", "The crystal's relaxation moved far from the starting structure.", "Spin–orbit coupling narrows the gap in r²SCAN+rVV10 little, if at all. In our tests on such compounds of Pb, Bi or Po, that gap was typically 20 to 30% narrower than HSE06's, which may itself be too wide."]}, "run_times": {"this_property": ["r²SCAN+rVV10 single point with band energies, 6 runs (10 atoms, 36 k-points): from 5 s (bands at 284 k-points) to 16 s (bands at 320 k-points) on 16 vCPUs, summing to 60 s.", "r²SCAN+rVV10 single point with band energies (10 atoms, 36 k-points, bands at 2 k-points): 8 s on 4 vCPUs (Intel Xeon).", "BoltzTraP2, band interpolation and Boltzmann transport (10 atoms, 3 bands, 675 irreducible k-points): 29 s on 4 vCPUs (AMD EPYC).", "Together these used 18 vCPU-minutes."]}}